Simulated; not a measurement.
{"formula": "Y4Co2In5", "space_group": "P2/m", "property": "Bader charges", "method": {"name": "r²SCAN, with Bader's analysis of the density", "program": "our DFT code", "known_error": "In our tests on over 100 crystals, our DFT code's and VASP's mean charges of an element differed by 0.01 e in the median, and by about 0.3 e at most, in perchlorates, where our DFT code's match a calculation with all the electrons."}, "notes": ["Sites are numbered by element in the order of the structure's list, and are given only where an element's atoms differ by 0.05 e or more.", "A Bader charge is not an oxidation state: in a salt it's usually smaller, and in an alloy it also counts how the atoms share the space.", "Our own script averages the atoms' charges, and gives any maximum of the density on a bond between two like atoms of a non-metal or metalloid to those atoms.", "Electrons between the atoms, as in an electride, count as an atom's unless the density has a maximum there.", "The remaining notes are on the crystal's structure and ground state.", "r²SCAN puts the magnetic metals Cr, Fe and Co too low in energy beside many of their compounds, so one that has been made can seem unstable, most of all where that element is among its competing phases.", "r²SCAN can give a metal moments that are too large, or that the real one lacks, and can choose the wrong order."], "caution": "The crystal's structure or ground state is in some doubt; see the notes after the results.", "structure": {"cell": {"a": 7.641, "b": 3.595, "c": 9.48, "beta": 95.25}, "sites": [["Y", "2m", 0.2708, 0, 0.5605], ["Y", "2m", 0.327, 0, 0.1534], ["Co", "2n", 0.4391, 0.5, 0.3803], ["In", "1b", 0, 0.5, 0], ["In", "2n", 0.0535, 0.5, 0.3193], ["In", "2n", 0.3296, 0.5, 0.8502]], "relaxed_in": "r²SCAN", "starting_structure": "a calculated one from the Alexandria database"}, "values": {"mean_charges_e": {"Y": 1.52, "Co": -1.18, "In": -0.75}, "charges_of_unlike_sites_e": {"In1": -0.6, "In2": -0.79, "In3": -0.77}, "mean_basin_volumes_Å3": {"Y": 16.8, "Co": 20.6, "In": 30.2}}, "ground_state": {"method": "r²SCAN", "program": "our DFT code", "energy_above_hull_meV_per_atom": 70, "magnetic_order": "ferromagnetic", "kind_of_order_is_decided_in_this_method": false}, "notes_on_the_results": {"notes": ["The remaining notes are on the crystal's structure and ground state.", "The magnetic order is undecided, since the lowest states are too close to rank with confidence."]}, "run_times": {"this_property": ["Our DFT code, r²SCAN single point with Bader charges (11 atoms, 384 k-points, spin-polarised): 69 s on 16 vCPUs (AMD EPYC)."]}}